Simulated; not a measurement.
{"formula": "CsNa2BS3", "space_group": "Pmmn", "property": "electric field gradients and quadrupole couplings", "method": {"name": "r²SCAN+rVV10", "program": "dft", "known_error": "In our tests on 74 crystals, 83 quadrupole couplings of various elements lay typically 10% from the measured ones, and within 25% four times in five, though small ones can be far off."}, "notes": ["The gradients are for atoms at rest. Vzz is the tensor's principal value of largest size. A coupling is the size of eQVzz/h, for the isotope's tabulated quadrupole moment Q (Stone, IAEA, INDC(NDS)-0833, 2021). A site's number counts its element's sites in the structure's order.", "The remaining notes are on the crystal's structure and ground state.", "The gap in r²SCAN+rVV10 is typically 20 to 30% too narrow, by our tests."], "caution": "Some of these results are doubtful; see the notes after them.", "values": {"sites": {"Cs": {"Vzz_1e21_V_per_m2": -9.96, "asymmetry": 0.23, "isotope": "133Cs", "quadrupole_coupling_size_MHz": 0.826, "highest_NQR_line_MHz": 0.176}, "Na": {"Vzz_1e21_V_per_m2": 0.69, "asymmetry": 0.03, "isotope": "23Na", "quadrupole_coupling_size_MHz": 1.73, "highest_NQR_line_MHz": 0.867}, "B": {"Vzz_1e21_V_per_m2": 2.38, "asymmetry": 0.08, "Vzz_axis": "along b", "isotope": "11B", "quadrupole_coupling_size_MHz": 2.33, "highest_NQR_line_MHz": 1.17}, "S1": {"Vzz_1e21_V_per_m2": -10.5, "asymmetry": 0.81, "isotope": "33S", "quadrupole_coupling_size_MHz": 17.6, "highest_NQR_line_MHz": 9.69}, "S2": {"Vzz_1e21_V_per_m2": -9.24, "asymmetry": 0.97, "isotope": "33S", "quadrupole_coupling_size_MHz": 15.5, "highest_NQR_line_MHz": 8.89}}}, "structure": {"origin_choice": 2, "cell": {"a": 7.005, "b": 7.283, "c": 6.72}, "sites": [["Cs", "2a", 0.25, 0.25, 0.1111], ["Na", "4e", 0.25, 0.5265, 0.6278], ["B", "2b", 0.25, 0.75, 0.2258], ["S", "2b", 0.25, 0.75, 0.9564], ["S", "4f", 0.5259, 0.25, 0.6324]], "relaxed_in": "r²SCAN+rVV10", "starting_structure": "a calculated one, made by putting other elements into a structure from the Materials Project or the Crystallography Open Database and relaxing it with the learned potential PET-OMat"}, "ground_state": {"method": "r²SCAN+rVV10", "program": "dft", "energy_above_hull_meV_per_atom": 0, "magnetic_order": "none"}, "notes_on_the_results": {"notes": ["By Löwdin's projections, B's p orbital along the axis of Vzz holds 0.63 electrons, and the two across it 0.83 each on average. These counts move charge from anions to cations, so they compare only between sites with like neighbours, and to about 0.03 electron. In our tests an imbalance of under 0.2 electron followed the gradient poorly.", "Where the asymmetry is near 1, Vzz's sign and axis say little."]}, "run_times": {"this_property": ["r²SCAN+rVV10 single point with electric field gradients (14 atoms, 108 k-points): 22 s on 4 vCPUs (Intel Xeon).", "r²SCAN+rVV10 single point (14 atoms, 108 k-points): 28 s on 4 vCPUs (Intel Xeon).", "Together these used 3.3 vCPU-minutes."]}}